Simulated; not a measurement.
{"material": "amorphous SiO₂/largely crystalline HfO₂ with an oxide layer of 50% Gd and 50% Zr", "family": "dipole layers between amorphous silica and largely crystalline hafnia", "design": {"dopant": "Gd", "codopant": "Zr", "share": 50}, "added_cations_1e14_per_cm2": {"Gd": 3.63, "Zr": 3.63}, "method": "Learned potentials made this structure. NEP89 quenched the two films, and PET-MAD relaxed them, and then, with every mass set to 25 u, melted the middle of the stack at 5000 K, held it at 3200 K for 4.5 ps, cooled it to 1400 K in 9 ps and then to 100 K, and relaxed it. r²SCAN in VASP at 420 eV (PAW, Γ point, dipole correction) then relaxed it for up to 12 steps, towards 0.12 eV/Å. Atoms tagged 0 stayed where the potentials put them, and those tagged 2 moved as one body. A threshold shift is the vacuum step of a blank, which is the same stack with a layer of HfO₂, less this stack's. The learned potential is poor for open 4f shells, so it melted Y in place of Gd, and only the DFT relaxation tells the two apart. There Gd is trivalent, with its 4f electrons held in the core, so their levels are left out of the gap. Our DFT code has no PAW file of Eu, Gd or Yb with 4f in the core, so VASP calculated these cells. The undoped ones are our DFT code's.", "check_against_measurements": "This method missed its check: for six elements, differences between mean shifts were 0.32 V off, where 0.25 was allowed and predicting no change gives 0.44. That supports a large change's direction, and not its size. The other quantities are unchecked. Measured with Gd alone, in other stacks: about −0.35 V from a cap of unknown dose, though +0.11 V without the gate's silicon overlayer (Caraveo-Frescas et al., Applied Physics Letters, 2012). No measured shift was compared for Zr.", "limits": "There is no silicon channel, gate metal or fixed charge, and the layer was put at the interface by hand. The potentials have no explicit long-range electrostatics. PET-MAD's energies favour large dipoles more than r²SCAN's do, so it probably exaggerates differences between layers. The slab's free faces can set its gap. The melt's height is fixed by an assumed volume for each oxide, which the added thickness mostly repeats.", "note": "This is one small glass. Its step scatters from glass to glass by 0.6 to 1.2 V, depending on the layer, so only the mean of many is a prediction. A state's shares are of its weight inside VASP's PAW spheres, and another division would give other shares.", "zero_of_the_shifts": "The blank only adds HfO₂ to HfO₂, which should shift nothing, yet its vacuum step lies 0.26 ± 0.05 V from that of the stack with no layer, for an unknown cause. So the zero of these shifts is unsure by about that much, and those from the blank were mostly more negative than the measured ones. This layer's mean shift is negative from the blank and positive from the stack with no layer, so the calculation doesn't show which way it moves a threshold.", "threshold_shift_of_all_cells_V": {"mean": -0.202, "standard_error": 0.063, "cells": 128, "mean_from_the_stack_with_no_layer": 0.063}, "r2SCAN": {"vacuum_step_hafnia_less_silica_eV": -0.55, "slab_gap_eV": 3.994, "highest_filled_state_shares": {"O": 0.91, "Si": 0.0, "Hf": 0.05, "Zr": 0.02, "Gd": 0.02}, "lowest_empty_state_shares": {"O": 0.18, "Si": 0.0, "Hf": 0.8, "Zr": 0.02, "Gd": 0.0}, "threshold_shift_V": -1.127, "largest_force_left_eV_per_angstrom": 0.103, "dopants": {"Gd": {"effective_coordination_number": 5.46, "oxygen_bond_angstrom": 2.299, "share_of_its_oxygens_on_Si": 0.38, "share_of_its_oxygens_on_Hf": 0.57}, "Zr": {"effective_coordination_number": 5.27, "oxygen_bond_angstrom": 2.077, "share_of_its_oxygens_on_Si": 0.28, "share_of_its_oxygens_on_Hf": 0.56}}, "Si_O_Si_bridges": 41, "oxygens_on_one_Si": 13, "O_O_bonds": 0}, "structure_from_the_learned_potentials": {"cell_angstrom": [10.5, 10.5, 29.0], "elements": "O O O O Si O O Si Si Si O O Si O O O O Si Si O O O O O Si Si O Si O O O O O Si Si Si O Si Si Si Si O O O O O O Si O O O O O O O O O O Si Si Si O O Si O O Si O O O Si O O O Hf O O Hf O O O Hf O O Hf O Hf Hf O O O O Hf Hf Hf O O O Hf Hf O O O O O O O Hf Hf Hf Hf O O Hf Hf O O O O Hf O O Hf Hf O Hf O Hf O O O Hf O O O O O O Hf O O O O O Zr O O O O O O Gd O O Zr Gd Zr O Gd O Zr Gd O O O O", "tags": "0100101111100111011011101001101010000000011100100110101000010000011011102121121212222122211211122112222222111111122211111211211212121212222212111111111111111111111111", "positions_angstrom": [[6.782, 2.084, 7.335], [8.912, 8.591, 10.377], [2.41, 1.189, 8.132], [6.141, 0.869, 5.095], [1.081, 6.786, 11.777], [6.708, 7.78, 6.363], [4.26, 8.759, 13.03], [10.241, 2.622, 10.603], [0.023, 4.771, 9.572], [6.014, 6.622, 10.681], [0.978, 3.429, 9.81], [4.824, 8.987, 5.216], [7.979, 6.825, 6.782], [8.327, 3.785, 17.545], [4.83, 6.001, 9.768], [3.944, 3.572, 9.746], [10.348, 5.186, 8.017], [2.71, 0.388, 9.556], [7.884, 7.648, 9.592], [9.706, 1.882, 7.737], [2.483, 1.561, 10.627], [7.902, 7.914, 12.748], [0.514, 6.068, 10.408], [5.014, 4.557, 7.532], [5.374, 0.504, 11.156], [10.426, 5.354, 6.401], [1.465, 5.712, 5.95], [3.499, 2.804, 11.104], [2.067, 9.446, 9.224], [2.702, 5.34, 8.227], [9.258, 3.918, 10.284], [10.083, 3.88, 5.845], [0.104, 2.36, 12.171], [9.359, 0.531, 8.572], [7.016, 2.098, 5.722], [4.957, 0.007, 5.823], [5.346, 5.989, 5.273], [6.513, 0.741, 8.192], [1.21, 9.049, 7.855], [5.143, 7.518, 5.883], [9.977, 2.309, 6.191], [7.543, 6.15, 10.218], [9.243, 10.19, 12.435], [1.287, 5.755, 12.961], [9.336, 6.486, 5.906], [7.905, 10.429, 8.21], [3.982, 10.047, 10.656], [2.366, 6.455, 7.1], [0.948, 1.643, 5.856], [6.325, 8.138, 9.987], [6.06, 0.862, 9.728], [7.331, 5.355, 6.971], [0.028, 7.919, 12.268], [8.602, 1.874, 5.382], [4.794, 1.938, 11.624], [1.222, 7.476, 7.646], [6.362, 3.542, 5.322], [3.753, 7.246, 6.746], [2.174, 0.802, 6.536], [3.144, 8.983, 11.932], [5.979, 4.816, 6.252], [10.334, 9.829, 8.131], [5.356, 10.391, 7.421], [4.13, 4.898, 8.848], [1.809, 9.721, 6.508], [2.491, 7.601, 11.395], [8.735, 2.888, 16.226], [3.577, 0.885, 5.716], [9.718, 1.154, 10.047], [3.062, 3.744, 12.312], [9.112, 8.655, 12.0], [8.545, 7.534, 8.101], [7.627, 5.675, 22.078], [0.796, 4.515, 18.122], [2.375, 6.794, 22.375], [0.841, 7.126, 18.235], [10.311, 10.254, 14.935], [9.377, 1.542, 22.376], [9.321, 7.075, 20.104], [7.625, 8.201, 21.886], [9.441, 1.921, 20.269], [4.125, 4.21, 23.475], [4.117, 2.954, 21.892], [5.875, 8.167, 23.838], [2.375, 1.545, 22.376], [6.189, 10.404, 12.393], [5.877, 6.793, 22.37], [4.124, 9.459, 23.473], [2.378, 5.36, 23.905], [10.431, 9.838, 17.521], [7.689, 9.568, 17.877], [0.622, 8.2, 21.889], [4.184, 8.317, 19.709], [0.534, 8.383, 19.751], [4.074, 3.408, 19.83], [5.878, 5.358, 23.899], [0.623, 2.951, 21.894], [2.447, 7.084, 20.234], [5.912, 0.276, 18.127], [5.876, 1.543, 22.375], [9.376, 2.915, 23.847], [2.373, 8.167, 23.844], [5.875, 0.107, 23.902], [2.376, 0.109, 23.903], [4.125, 0.428, 22.083], [7.625, 2.951, 21.891], [0.619, 1.615, 18.404], [6.18, 8.355, 13.593], [7.512, 8.168, 19.707], [0.613, 3.274, 19.746], [2.698, 0.682, 18.682], [4.121, 9.723, 18.116], [4.083, 6.91, 18.098], [0.625, 9.456, 23.474], [7.626, 9.455, 23.472], [9.376, 0.106, 23.903], [3.615, 4.119, 17.99], [9.157, 7.352, 16.271], [5.803, 7.102, 20.302], [8.91, 9.203, 16.133], [5.605, 7.05, 15.054], [7.626, 0.426, 22.085], [2.328, 5.743, 18.604], [9.222, 0.563, 18.733], [9.375, 8.164, 23.841], [7.786, 3.341, 19.696], [2.33, 4.488, 20.198], [7.627, 4.209, 23.471], [2.186, 9.582, 19.774], [9.375, 5.358, 23.901], [1.478, 1.646, 14.388], [0.626, 4.207, 23.478], [2.375, 1.94, 20.252], [5.874, 2.918, 23.843], [2.641, 1.457, 16.791], [0.626, 0.424, 22.084], [0.628, 5.673, 22.085], [2.374, 2.918, 23.848], [9.378, 6.792, 22.372], [4.117, 8.203, 21.889], [5.554, 1.322, 16.429], [4.125, 5.677, 22.084], [7.133, 9.575, 14.961], [7.311, 1.486, 19.013], [0.628, 1.232, 16.202], [10.307, 3.144, 15.748], [4.963, 2.84, 14.335], [7.82, 2.848, 14.923], [7.27, 6.757, 18.154], [5.95, 4.019, 19.873], [5.498, 4.6, 16.202], [4.596, 4.909, 13.833], [1.977, 9.984, 12.358], [5.94, 9.541, 19.846], [5.696, 6.351, 16.949], [6.472, 1.287, 14.419], [4.124, 2.966, 16.221], [8.925, 1.306, 16.739], [9.465, 5.883, 17.988], [4.539, 1.618, 19.009], [0.458, 0.464, 13.091], [1.269, 3.807, 13.822], [5.637, 6.468, 12.244], [2.946, 4.299, 15.144], [9.412, 4.439, 19.907], [9.327, 9.55, 20.002]]}, "structure_after_r2SCAN": {"cell_angstrom": [10.5, 10.5, 29.0], "elements": "O O O O Si O O Si Si Si O O Si O O O O Si Si O O O O O Si Si O Si O O O O O Si Si Si O Si Si Si Si O O O O O O Si O O O O O O O O O O Si Si Si O O Si O O Si O O O Si O O O Hf O O Hf O O O Hf O O Hf O Hf Hf O O O O Hf Hf Hf O O O Hf Hf O O O O O O O Hf Hf Hf Hf O O Hf Hf O O O O Hf O O Hf Hf O Hf O Hf O O O Hf O O O O O O Hf O O O O O Zr O O O O O O Gd O O Zr Gd Zr O Gd O Zr Gd O O O O", "tags": "0100101111100111011011101001101010000000011100100110101000010000011011102121121212222122211211122112222222111111122211111211211212121212222212111111111111111111111111", "positions_angstrom": [[6.782, 2.084, 7.335], [8.882, 8.648, 10.366], [2.41, 1.189, 8.132], [6.141, 0.869, 5.095], [1.115, 6.886, 11.726], [6.708, 7.78, 6.363], [4.186, 8.896, 12.984], [10.167, 2.667, 10.551], [-0.002, 4.806, 9.567], [5.96, 6.738, 10.607], [0.927, 3.448, 9.776], [4.824, 8.987, 5.216], [7.979, 6.825, 6.782], [8.262, 4.036, 17.232], [4.804, 6.046, 9.724], [3.999, 3.556, 9.73], [10.348, 5.186, 8.017], [2.676, 0.406, 9.556], [7.868, 7.709, 9.569], [9.706, 1.882, 7.737], [2.452, 1.605, 10.604], [7.865, 7.953, 12.744], [0.497, 6.076, 10.427], [5.014, 4.557, 7.532], [5.342, 0.514, 11.077], [10.426, 5.354, 6.401], [1.465, 5.712, 5.95], [3.484, 2.822, 11.087], [2.048, 9.463, 9.21], [2.702, 5.34, 8.227], [9.196, 3.971, 10.225], [10.083, 3.88, 5.845], [-0.008, 2.459, 12.118], [9.359, 0.531, 8.572], [7.016, 2.098, 5.722], [4.957, 0.007, 5.823], [5.346, 5.989, 5.273], [6.513, 0.741, 8.192], [1.21, 9.049, 7.855], [5.143, 7.518, 5.883], [9.977, 2.309, 6.191], [7.499, 6.234, 10.227], [9.199, 10.236, 12.409], [1.51, 5.955, 12.939], [9.336, 6.486, 5.906], [7.905, 10.429, 8.21], [3.958, 10.098, 10.564], [2.366, 6.455, 7.1], [0.948, 1.643, 5.856], [6.294, 8.218, 9.853], [6.04, 0.964, 9.697], [7.331, 5.355, 6.971], [-0.002, 7.948, 12.23], [8.602, 1.874, 5.382], [4.756, 1.916, 11.653], [1.222, 7.476, 7.646], [6.362, 3.542, 5.322], [3.753, 7.246, 6.746], [2.174, 0.802, 6.536], [3.104, 9.052, 11.855], [5.979, 4.816, 6.252], [10.334, 9.829, 8.131], [5.356, 10.391, 7.421], [4.13, 4.898, 8.848], [1.809, 9.721, 6.508], [2.485, 7.694, 11.238], [8.647, 3.101, 15.938], [3.577, 0.885, 5.716], [9.685, 1.174, 10.04], [2.993, 3.819, 12.207], [9.072, 8.691, 11.997], [8.545, 7.534, 8.101], [7.553, 6.112, 21.718], [0.788, 4.868, 17.77], [2.301, 7.231, 22.015], [0.76, 7.506, 17.89], [10.294, 10.442, 14.819], [9.303, 1.98, 22.016], [9.229, 7.505, 19.695], [7.551, 8.638, 21.526], [9.359, 2.367, 19.941], [4.051, 4.647, 23.115], [4.043, 3.391, 21.532], [5.802, 8.604, 23.478], [2.301, 1.982, 22.016], [6.191, 10.349, 12.233], [5.803, 7.23, 22.01], [4.051, 9.896, 23.113], [2.304, 5.797, 23.545], [10.367, 10.098, 17.452], [7.61, 9.904, 17.662], [0.548, 8.638, 21.529], [4.068, 8.739, 19.392], [0.409, 8.841, 19.335], [4.013, 3.866, 19.497], [5.804, 5.796, 23.538], [0.549, 3.388, 21.534], [2.358, 7.498, 19.901], [5.854, 0.644, 17.886], [5.802, 1.98, 22.015], [9.302, 3.352, 23.486], [2.299, 8.604, 23.484], [5.801, 0.544, 23.541], [2.302, 0.546, 23.542], [4.051, 0.865, 21.723], [7.551, 3.388, 21.531], [0.537, 1.955, 18.149], [6.122, 8.465, 13.543], [7.406, 8.529, 19.377], [0.549, 3.691, 19.402], [2.625, 1.077, 18.421], [4.042, 10.179, 17.878], [3.928, 7.424, 17.794], [0.551, 9.893, 23.114], [7.552, 9.892, 23.112], [9.302, 0.543, 23.543], [3.802, 4.815, 17.697], [9.092, 7.7, 15.954], [5.703, 7.498, 19.952], [8.784, 9.524, 15.917], [5.455, 7.238, 14.997], [7.552, 0.863, 21.724], [2.254, 6.2, 18.286], [9.123, 0.928, 18.521], [9.301, 8.601, 23.481], [7.732, 3.734, 19.377], [2.262, 4.892, 19.833], [7.553, 4.646, 23.111], [2.098, 9.98, 19.486], [9.301, 5.795, 23.54], [1.464, 1.768, 14.206], [0.552, 4.644, 23.118], [2.358, 2.386, 19.914], [5.801, 3.355, 23.483], [2.555, 1.792, 16.554], [0.552, 0.861, 21.723], [0.554, 6.11, 21.725], [2.3, 3.355, 23.488], [9.304, 7.229, 22.012], [4.043, 8.64, 21.529], [5.552, 1.496, 16.11], [4.051, 6.114, 21.724], [7.063, 9.778, 14.789], [7.214, 1.869, 18.759], [0.572, 1.467, 16.01], [10.232, 3.343, 15.489], [4.824, 3.027, 14.144], [7.765, 3.038, 14.615], [7.141, 7.043, 17.839], [5.904, 4.416, 19.559], [5.538, 4.756, 15.826], [4.442, 5.163, 13.713], [1.907, 10.043, 12.185], [5.849, 9.937, 19.569], [5.488, 6.428, 16.868], [6.365, 1.504, 14.07], [4.182, 3.187, 16.063], [8.844, 1.526, 16.481], [9.396, 6.236, 17.624], [4.449, 2.174, 18.469], [0.427, 0.571, 12.962], [1.187, 3.963, 13.728], [5.546, 6.691, 12.156], [2.852, 4.434, 15.07], [9.355, 4.842, 19.556], [9.216, 9.979, 19.808]]}, "run_times": ["melt and quench of 2 cells with the learned potential PET-MAD, 64 runs (166 atoms): 2,068 to 4,930 s each on 4 vCPUs (AMD EPYC, Intel Xeon).", "r²SCAN relaxation in VASP, 128 runs (166 atoms): 1,004 to 11,550 s each on 16 vCPUs (AMD EPYC, Intel Xeon).", "HSE06 single point in VASP, 4 runs (166 atoms): 1,607 to 2,056 s each on 16 vCPUs (AMD EPYC, Intel Xeon)."]}